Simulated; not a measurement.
{"formula": "TiVO4", "space_group": "P1", "property": "effective masses", "method": {"name": "r²SCAN+U without spin–orbit coupling or phonons, as the bare bands' conductivity masses, averaged over each edge's carriers at 300 K", "program": "The DFT code and BoltzTraP2 26.3.1"}, "notes": ["A carrier's mass is the harmonic mean over directions.", "The distance to the next band is the least at one k-point, among the states within 0.1 eV of the edge.", "A density-of-states mass is that of one band with both spins which would hold as many carriers.", "The moments are held in their order, which a real crystal may have lost at 300 K. Another order, even of nearly the same energy, can halve or double a heavy mass.", "These masses can depend strongly on the U, and with the same U two codes differed by a quarter in one of our tests. Real carriers in such a crystal may hop as small polarons, which are left out.", "Coordinates of k are in the reciprocal axes of the conventional cell.", "The remaining notes are on the crystal's structure and ground state.", "r²SCAN+U can choose the wrong magnetic order, or give one to a crystal that really has none.", "A U can give moments to a compound with one d electron that really has none, as it does the metal SrVO₃, and VO₂, whose ions really pair."], "caution": "Some of these results are doubtful; see the notes after them.", "values": {"electron_mass_mₑ": 2.8, "electron_masses_by_direction_mₑ": {"at 10° from [111]": 1.4, "at 17° from b": 3.3, "at 18° from [10−1]": 30}, "electron_density_of_states_mass_mₑ": 3.4, "effective_density_of_conduction_states_at_300_K_per_cm3": 1.6e+20, "conduction_bottom_at": "zone-boundary point k = (0.5, 0, −0.5)", "distance_to_the_next_conduction_band_of_its_spin_eV": 0.46, "distance_to_the_conduction_bottom_of_the_other_spin_eV": 0.48, "hole_mass_mₑ": 7.7, "hole_masses_by_direction_mₑ": {"at 19° from [1−10]": 4.3, "at 8° from [110]": 9.8, "at 8° from the normal to the ab plane": 19}, "hole_density_of_states_mass_mₑ": 5.5, "effective_density_of_valence_states_at_300_K_per_cm3": 3.3e+20, "valence_top_at": "near k = (−0.47, 0.04, 0.19)", "distance_to_the_next_valence_band_of_its_spin_eV": 0.04, "distance_to_the_valence_top_of_the_other_spin_eV": 1.46}, "structure": {"cell": {"a": 5.498, "b": 7.505, "c": 7.599, "alpha": 103.99, "beta": 101.98, "gamma": 110.32}, "sites": [["Ti", "1a", 0, 0, 0], ["Ti", "1a", 0.0182, 0.5133, 0.9964], ["Ti", "1a", 0.5097, 0.7589, 0.4852], ["Ti", "1a", 0.5066, 0.2552, 0.5117], ["V", "1a", 0.3954, 0.3338, 0.8935], ["V", "1a", 0.3974, 0.8363, 0.8767], ["V", "1a", 0.8915, 0.581, 0.392], ["V", "1a", 0.8988, 0.089, 0.3782], ["O", "1a", 0.0736, 0.7736, 0.9845], ["O", "1a", 0.085, 0.2673, 0.9741], ["O", "1a", 0.1788, 0.6976, 0.5967], ["O", "1a", 0.1894, 0.1264, 0.2757], ["O", "1a", 0.1931, 0.6186, 0.2687], ["O", "1a", 0.2077, 0.2118, 0.6145], ["O", "1a", 0.3229, 0.5681, 0.8958], ["O", "1a", 0.3276, 0.0521, 0.8886], ["O", "1a", 0.5679, 0.0199, 0.4812], ["O", "1a", 0.583, 0.5178, 0.4734], ["O", "1a", 0.6816, 0.8659, 0.7679], ["O", "1a", 0.6874, 0.4523, 0.1037], ["O", "1a", 0.7007, 0.9572, 0.1032], ["O", "1a", 0.7059, 0.3795, 0.7747], ["O", "1a", 0.8208, 0.8165, 0.3941], ["O", "1a", 0.8271, 0.3037, 0.3921]], "relaxed_in": "r²SCAN+U (U = 1.4 eV on Ti and 1 eV on V)", "starting_structure": "a calculated one from the Materials Project"}, "ground_state": {"method": "r²SCAN+U", "program": "dft", "energy_above_hull_meV_per_atom": 28, "magnetic_order": "ferromagnetic"}, "notes_on_the_results": {"notes": ["HSE06 puts the conduction bottom at Γ, so the electrons' masses may differ from these.", "The gap of these bands, 0.79 eV, is well under HSE06's, 2.22, but HSE06 can overstate the gaps of such compounds, so either may be the nearer.", "The remaining notes are on the crystal's structure and ground state.", "Another structure of this formula, one from Alexandria in space group C2/m, lies 23 meV per atom below the crystal."], "on_the_method": {"known_error": "We have no test on magnets or on bands as narrow as its holes', whose masses depend strongly on the functional and the U, and whose real carriers often hop as small polarons."}}, "run_times": {"this_property": ["r²SCAN+U single point with band energies, 6 runs (24 atoms, 144 k-points, spin-polarised): from 44 s (bands at 1 k-point) to 3.0 min (bands at 320 k-points) on 16 vCPUs (AMD EPYC), summing to 12 min.", "BoltzTraP2, band interpolation and Boltzmann transport (24 atoms, 7 bands, 622 irreducible k-points): 8 s on 4 vCPUs (Intel Xeon).", "Together these used 3.2 vCPU-hours."]}}